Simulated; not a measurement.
{"formula": "NaClO3", "space_group": "P2_13", "property": "relaxed structure and ground state", "method": {"name": "optB86b-vdW", "program": "VASP 6.6.1", "in_general": "The crystal is relaxed with density functional theory in VASP, a plane-wave PAW code, using optB86b-vdW, a nonlocal van der Waals functional, with spin. DFT starts from a learned potential's guess (PET-MAD or PET-OMat) where that lies near the starting structure, and from the starting structure too where the guess goes far. A few collinear magnetic orders are tried wherever a moment survives, and the relaxation keeps the starting symmetry unless such an order lowers it. All this is at 0 K, for perfectly ordered crystals, without zero-point energy, spin–orbit coupling or a Hubbard U. VASP gives the energies, forces and stresses, and our own optimiser moves the atoms and the cell, with the stress corrected for the finite cutoff."}, "values": {"volume_Å3_per_atom": 14.11, "density_g_per_cm3": 2.5, "formation_energy_eV_per_atom": -0.789, "band_gap_eV": 5.54, "least_direct_gap_eV": 5.54, "magnetic_order": "none"}, "structure": {"cell": {"a": 6.56}, "sites": [["Na", "4a", 0.0687, 0.0687, 0.0687], ["Cl", "4a", 0.4153, 0.4153, 0.4153], ["O", "12b", 0.0026, 0.2004, 0.4051]], "relaxed_in": "optB86b-vdW", "starting_structure": "a measured one from the Crystallography Open Database", "before_relaxation": {"space_group": "P2_13", "cell": {"a": 6.57}, "sites": [["Na", "4a", 0.064, 0.064, 0.064], ["Cl", "4a", 0.417, 0.417, 0.417], ["O", "12b", 0, 0.197, 0.408]]}}, "measured": ["Measured at an unlisted temperature: a = 6.570 Å (Zeitschrift für Kristallographie 71, 517, 1929; COD 1010216). Cells that old were often given in kX units, and so may be 0.2% too short. The relaxed volume is 0.5% smaller. In the measured cell, the relaxed fractional coordinates put every atom within 0.06 Å of its measured place."], "notes_on_the_results": {"notes": ["Relaxed NaClO₃: space group P2_13, 20 atoms in the primitive cell, 14.11 Å³ per atom, 2.50 g/cm³", "Neighbours: Na has 6 O (3 at 2.41 and 3 at 2.47 Å) [NaO₆ octahedron, angles 84 to 105°]. Cl has 3 O at 1.51 Å. O has 1 Cl at 1.51 Å and 2 Na at 2.41 and 2.47 Å.", "Formation energy: −0.789 eV per atom, from bcc Na (space group Im-3m), Cl₂ molecules and O₂ molecules.", "Magnetism: no moments survive from a start with parallel spins.", "Band gap (optB86b-vdW): 5.54 eV, direct, at a point near k = (0.4, 0, 0). Here k is in the reciprocal axes of the conventional cell."]}, "run_times": {"this_calculation": ["VASP, optB86b-vdW single point, 2 runs (20 atoms): 34 s (3×3×3 k-mesh, spin-polarised, light settings) and 45 s (5×5×5 k-mesh) on 32 vCPUs (AMD EPYC).", "The learned potential PET-OMat, finite-difference Hessian to precondition DFT's relaxation (20 atoms): 12 s on 4 vCPUs (Intel Xeon).", "VASP, optB86b-vdW relaxation (20 atoms, 3×3×3 k-mesh, 3 steps): 57 s on 32 vCPUs (Intel Xeon).", "VASP, optB86b-vdW single point with band energies (20 atoms, 32 k-points, bands at 52 k-points): 86 s on 32 vCPUs (AMD EPYC).", "Together these used 2.0 vCPU-hours."]}}